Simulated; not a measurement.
{"step": "the O vacancy + H₂ → 2 H on its cations", "site": "a vacancy of O", "place": "4.8 Å into the amorphous Al₂O₃ from interface 1, the Ga face, (0001), of GaN under Al₂O₃", "stack": "Al₂O₃ on GaN(0001)", "series": ["the reactions of one O vacancy (at O207, a vacancy of O) in a stack of Al₂O₃ on GaN(0001), by the reagent", "the step the O vacancy + H₂ → 2 H on its cations, at the O vacancy of amorphous Al₂O₃ in a stack of Al₂O₃ on GaN(0001), by its depth at interface 1, the Ga face, (0001), of GaN under Al₂O₃", "the O vacancy + H₂ → 2 H on its cations, at the vacancy that O207 leaves in a stack of Al₂O₃ on Al₀.₂₅Ga₀.₇₅N(0001), and in stacks of the same bonding, by the channel's share of Al"], "model": "The clean cell has 285 atoms and is 11.5 × 11.5 Å in the plane. It repeats 13 Å of GaN and 11 Å of amorphous Al₂O₃, with no vacuum. The cell is a periodic stack of 13 Å of GaN(0001), at its own r²SCAN lattice in the plane, and 11 Å of amorphous Al₂O₃, of about 3.2 g/cm³. The channel's two faces have 14 Ga–O, 12 N–Al, 3 N–H and 1 Ga–H bonds. The film has just enough oxygen to close every shell. The learned potentials NEP89 and PET-MAD melted the film and cooled it over about 110 ps, with restraints that kept the faces' chosen bonds, the layers and a small dipole, and hindered its crystallising. It was chosen from several such quenches for a clean gap and a weak field in the channel, in r²SCAN. r²SCAN made and undid 24 defects in it, to let it settle, and relaxed its atoms and its period. A real interface has many local structures, and this is only one model. The disorder of so small a cell leaves a built-in field of about 0.9 V/nm in the film, in HSE06, which shifts its levels with depth. The Al₂O₃ has partly ordered, following the crystal, with its O in five planes, so it is no true glass, though its band edges are taken as the glass's.", "method": "Plane-wave PAW DFT in our DFT code, with waves that fade out about a cutoff of 510 eV and end at 561, the one k-point (¼, ¼, ¼) and 0.01 eV of Gaussian smearing. A model of springs sketched routes for this step, with its possible partners and the sides from which they meet. A learned potential followed those, and proposed 4 routes. The meta-GGA r²SCAN took a single point at each one's top, and relaxed the ends of the lowest 3, with all atoms free in a fixed lattice. It ran a climbing-image nudged elastic band of five inner images on 1 of them. The screened hybrid HSE06 then relaxed that route's ends and band again. The values in the double range-separated hybrid HISS are single points on HSE06's structures. The values in r²SCAN+rVV10 and the GGA RPBE are single points on r²SCAN's structures. The periodic images of each stage's fitted dipole are removed by this study's own model of layered dielectrics. Every functional's start, top and end were solved with a search for lower electronic states. This is one step at one site of one model, and another mechanism can be lower. The energies have no vibrations, tunnelling or temperature.", "known_errors": "Against 10 measured activation energies of H₂'s reaction with dangling bonds and of the H's loss, with zero-point terms, HSE06 was 0.35 eV off on average (16% of their size). That missed our marks, but beat predicting no change between like cases. The others' mean misses were: HISS 0.36 eV (17%), r²SCAN 0.39 eV (18%). At the Si and Ge of a channel, its barriers counted from H₂ in the gas were on average 0.33 eV too low (21%), and its energies to free an H atom 0.48 eV too high (18%). Some of the measured barriers count from H₂ dissolved in the oxide, which could move that first error by 0.1 eV (6%) either way. Those are all in Si, SiGe, SiC or SiO₂, and no other material's, passivant's or step's energy was checked. In 162 cases drawn at random, a wider search from another seed found a top over 0.1 eV lower in r²SCAN for 11, by up to 1.05 eV (65% of its barrier). In 124 cases, VASP's r²SCAN barrier on the same structures differed by 0.01 eV on average (0.9%). A site alone was relaxed once from the clean stack's structure, with no search for lower forms. ", "conventions": "The reaction energy is the end's less the start's. Each is this route's own local minimum, with the reactants or the products side by side, and their lowest form can lie well under it. Atoms keep their numbers in the clean stack, but for added ones and the site's own H, which follow those, and z runs across the layers. Each near atom is given in one periodic image, so a bond may cross the cell's edge. An IAO charge is an atom's charge in our DFT code's intrinsic atomic orbitals.", "bonds_in_HSE06": {"broken": ["Al174–Al218", "H286–H287"], "formed": ["Al174–H287", "Al178–H286", "Al218–H286", "Al218–H287"]}, "barrier_eV": {"HSE06": 1.05, "HISS": 1.1, "r²SCAN": 0.98, "r²SCAN+rVV10": 0.99, "RPBE": 1.08}, "reverse_barrier_eV": {"HSE06": 2.15, "HISS": 2.38, "r²SCAN": 2.14, "r²SCAN+rVV10": 2.11, "RPBE": 1.92}, "reaction_energy_eV": {"HSE06": -1.1, "HISS": -1.28, "r²SCAN": -1.16, "r²SCAN+rVV10": -1.12, "RPBE": -0.84}, "eV over the neutral site alone and H₂ in the gas": {"start": {"HSE06": 1.13, "HISS": 1.07, "r²SCAN": 1.08, "r²SCAN+rVV10": 0.97, "RPBE": 1.49}, "top": {"HSE06": 2.18, "HISS": 2.18, "r²SCAN": 2.06, "r²SCAN+rVV10": 1.96, "RPBE": 2.57}, "end": {"HSE06": 0.03, "HISS": -0.2, "r²SCAN": -0.08, "r²SCAN+rVV10": -0.15, "RPBE": 0.65}}, "agreement_of_the_functionals": {"spread_of_the_barrier": "0.12 eV, or 11% of HSE06's barrier", "all_give_the_reaction_energy_one_sign": true}, "paths": {"HSE06": {"distance_along_it_angstrom": [0.0, 0.93, 2.01, 3.0, 4.01, 5.24, 6.58], "uncorrected_energy_eV": [0.0, 0.1, 0.22, 0.5, 1.05, -0.76, -1.1], "lengths_angstrom": {"Al174–Al218": [2.65, 2.67, 2.66, 2.63, 2.75, 3.07, 3.01], "Al174–H287": [4.35, 3.92, 3.43, 2.8, 2.04, 1.57, 1.57], "Al178–H286": [2.37, 2.37, 2.29, 2.14, 1.77, 1.68, 1.66], "Al218–H286": [3.5, 3.14, 2.35, 2.1, 2.05, 1.76, 1.66], "Al218–H287": [2.85, 2.43, 2.15, 1.89, 1.68, 1.65, 1.93], "H286–H287": [0.74, 0.74, 0.75, 0.76, 0.98, 2.05, 2.05]}}, "r²SCAN": {"distance_along_it_angstrom": [0.0, 0.99, 1.94, 2.99, 3.98, 5.57, 6.46], "uncorrected_energy_eV": [0.0, 0.12, 0.24, 0.5, 0.98, -1.04, -1.16], "lengths_angstrom": {"Al174–Al218": [2.65, 2.67, 2.67, 2.63, 2.73, 3.04, 3.0], "Al174–H287": [4.37, 3.9, 3.47, 2.83, 2.07, 1.57, 1.57], "Al178–H286": [2.36, 2.38, 2.31, 2.15, 1.79, 1.64, 1.65], "Al218–H286": [3.52, 3.13, 2.44, 2.11, 2.06, 1.66, 1.66], "Al218–H287": [2.87, 2.43, 2.17, 1.88, 1.68, 1.72, 1.9], "H286–H287": [0.74, 0.74, 0.74, 0.76, 0.97, 2.1, 2.05]}}}, "hydrogen's_vibrations_in_r²SCAN": {"moving_atoms_with_all_others_held": ["H286", "H287"], "harmonic_modes_per_cm": {"start": [392, 626, 679, 697, 872, 4400], "top": ["642i", 734, 1104, 1272, 1624, 2073], "end": [636, 799, 996, 1229, 2023, 2132], "H₂ in the gas": [4437]}, "zero_point_energy_to_add_eV": {"barrier": {"H": -0.053, "D": -0.038}, "top_over_H₂_in_the_gas": {"H": 0.15, "D": 0.1}, "reverse_barrier": {"H": -0.063, "D": -0.044}, "reaction_energy": {"H": 0.009, "D": 0.007}}}, "rates": {"about": "Estimates as (kT/h) exp(−barrier/kT), with any zero-point term above, and with no entropy or tunnelling. They are for atoms that already lie as at that end, so the supply of a reactant isn't in them. A barrier under 0.15 eV has none, nor has a path with no top between its ends, or an end that is held or that lies over a dip. The isotope ratio is from the harmonic partition functions of the modes above. An error of 0.1 eV is a factor of 18 at 125 °C, and of 6 at 400 °C.", "forward at 125 °C": {"log10_per_second": {"HSE06": 0.3, "HISS": -0.3, "r²SCAN": 1.2, "r²SCAN+rVV10": 1.1, "RPBE": -0.1}, "spread_in_decades": 1.5, "rate_over_that_with_D_for_every_moving_H": 2.3}, "forward at 400 °C": {"log10_per_second": {"HSE06": 5.7, "HISS": 5.3, "r²SCAN": 6.2, "r²SCAN+rVV10": 6.1, "RPBE": 5.5}, "spread_in_decades": 0.9, "rate_over_that_with_D_for_every_moving_H": 2.1}, "reverse at 125 °C": {"log10_per_second": {"HSE06": -13.5, "HISS": -16.4, "r²SCAN": -13.4, "r²SCAN+rVV10": -13.0, "RPBE": -10.6}, "spread_in_decades": 5.8, "rate_over_that_with_D_for_every_moving_H": 1.9}, "reverse at 400 °C": {"log10_per_second": {"HSE06": -2.5, "HISS": -4.2, "r²SCAN": -2.4, "r²SCAN+rVV10": -2.2, "RPBE": -0.8}, "spread_in_decades": 3.4, "rate_over_that_with_D_for_every_moving_H": 1.6}}, "electrons_in_HSE06": {"gap of GaN, eV": 3.21, "start": {"iao_charges": {"H286": 0.04, "H287": 0.04, "Al174": 0.96, "Al218": 0.98, "Al178": 1.2}, "localised orbitals over the valence edge of GaN": [{"eV": 0.62, "spin": "both", "filling": 1.0, "largest_shares": {"Al174": 0.26, "Al218": 0.24, "Al178": 0.07, "O175": 0.06}}, {"eV": 5.29, "spin": "both", "filling": 0.0, "largest_shares": {"Al174": 0.07, "Al178": 0.07, "Al218": 0.04, "O169": 0.02}}]}, "top": {"iao_charges": {"H286": -0.1, "H287": -0.02, "Al174": 0.93, "Al218": 1.1, "Al178": 1.26}, "localised orbitals over the valence edge of GaN": [{"eV": 1.37, "spin": "both", "filling": 1.0, "largest_shares": {"H286": 0.21, "Al174": 0.2, "H287": 0.17, "Al218": 0.09}}]}, "end": {"iao_charges": {"H286": -0.28, "H287": -0.26, "Al174": 1.19, "Al218": 1.25, "Al178": 1.25}, "localised orbitals over the valence edge of GaN": [{"eV": -0.58, "spin": "both", "filling": 1.0, "largest_shares": {"H286": 0.13, "H287": 0.1, "O197": 0.07, "O278": 0.06}}]}}, "ends_in_HSE06": {"start": [{"atom": "H286", "bonds_angstrom": {"H287": 0.741}}, {"atom": "H287", "bonds_angstrom": {"H286": 0.741}}, {"atom": "Al174", "bonds_angstrom": {"O206": 1.797, "O217": 1.808, "O169": 1.811, "Al218": 2.655}, "bond_angles_degrees": [96.4, 105.2, 106.3, 111.3, 111.7, 122.5]}, {"atom": "Al218", "bonds_angstrom": {"O278": 1.738, "O274": 1.831, "O175": 1.848, "Al174": 2.655}, "bond_angles_degrees": [85.5, 100.5, 102.3, 108.3, 110.7, 146.8]}, {"atom": "Al178", "bonds_angstrom": {"O170": 1.788, "O197": 1.794, "O281": 1.919, "O217": 1.94}, "bond_angles_degrees": [91.4, 93.7, 100.9, 109.4, 115.6, 132.3]}], "end": [{"atom": "H286", "bonds_angstrom": {"Al178": 1.656, "Al218": 1.659}, "bond_angles_degrees": [144.8]}, {"atom": "H287", "bonds_angstrom": {"Al174": 1.572, "Al218": 1.926}, "bond_angles_degrees": [118.5]}, {"atom": "Al174", "bonds_angstrom": {"H287": 1.572, "O169": 1.764, "O206": 1.772, "O217": 1.781}, "bond_angles_degrees": [96.3, 96.8, 101.0, 113.0, 114.0, 135.0]}, {"atom": "Al218", "bonds_angstrom": {"H286": 1.659, "O278": 1.73, "O274": 1.79, "O175": 1.829, "H287": 1.926}}, {"atom": "Al178", "bonds_angstrom": {"H286": 1.656, "O197": 1.78, "O170": 1.782, "O281": 1.898, "O217": 2.044}}]}, "near_atoms_in_HSE06_angstrom": {"start": {"H287": [-0.67, 2.24, 0.44], "H286": [-1.36, 2.44, 0.25], "Al218": [1.41, 0.3, 0.3], "Al178": [-1.66, 0.1, 0.47], "Al174": [0.14, -2.02, 0.09], "O278": [1.69, 0.66, -1.38], "O217": [-1.63, -1.84, 0.44], "O281": [-1.0, 0.92, 2.07], "O197": [-1.86, 0.72, -1.2], "O274": [1.45, 1.96, 1.06], "O206": [-0.05, -2.53, -1.63], "O175": [2.81, -0.7, 0.99], "O215": [1.21, 0.02, 3.05], "Al273": [-0.6, -0.37, 3.3], "Al230": [-1.42, 2.28, -2.11], "O177": [2.56, -1.89, -1.31], "O170": [-3.34, 0.18, 1.07], "O212": [0.25, 3.41, -1.29], "O169": [0.65, -3.5, 1.0], "Al276": [-1.63, -2.36, -2.46], "O205": [-0.9, -2.15, 3.08], "Al194": [1.58, 1.86, 2.96], "Al231": [1.6, 3.54, 0.1], "Al241": [2.55, -1.1, 2.69], "Al214": [1.54, -2.68, -2.48], "Al248": [-1.4, 2.64, 2.78], "Al209": [-2.49, -3.43, 0.3], "Al255": [3.97, -1.38, -0.24], "O225": [-2.46, 3.45, -1.17], "Al224": [0.4, -3.43, 2.98], "O235": [2.12, -2.77, 3.03], "Al262": [-4.48, -1.11, 0.67], "O263": [-1.47, 4.2, 1.82], "Al252": [-2.24, 4.83, 0.24]}, "top, those over 0.1 Å from the start": {"H287": [0.0, 0.0, 0.0], "H286": [-0.27, 0.92, -0.17], "Al218": [1.61, 0.32, 0.34], "Al178": [-1.79, 0.22, 0.43], "O278": [1.79, 0.64, -1.36], "O217": [-1.58, -1.74, 0.42], "O197": [-2.05, 0.74, -1.25], "O175": [2.9, -0.71, 1.03], "O263": [-1.44, 4.1, 1.73]}, "end, those over 0.1 Å from the start": {"H287": [0.85, -1.27, 1.08], "H286": [-0.1, 0.11, -0.11], "Al218": [1.48, 0.38, 0.3], "Al174": [0.12, -2.3, 0.15], "O197": [-1.97, 0.81, -1.22], "O175": [2.89, -0.56, 0.98], "O169": [0.62, -3.74, 1.03], "O263": [-1.44, 4.09, 1.73]}}, "run_times": ["r²SCAN relaxation in our DFT code (285 atoms): 92 s on 16 vCPUs (AMD EPYC).", "r²SCAN single point with a search for lower states in our DFT code, 5 runs (284 to 286 atoms): 141 to 659 s each on 16 vCPUs (AMD EPYC, Intel Xeon).", "sketches of the reaction's routes from a model of springs: 4 s on 2 vCPUs (Intel Xeon).", "searches for saddles and their ends with a learned potential, and not DFT (286 atoms): 104 s on one shared H100.", "r²SCAN single point in our DFT code, 4 runs (286 atoms): 83 to 105 s each on 16 vCPUs (AMD EPYC 9755, Intel Xeon).", "r²SCAN relaxation of a reaction's end in our DFT code, 7 runs (284 to 286 atoms): 70 to 265 s each on 16 vCPUs (AMD EPYC, Intel Xeon).", "r²SCAN elastic band in our DFT code (286 atoms): 1,988 s on 16 vCPUs (AMD EPYC).", "HSE06 relaxation in our DFT code (285 atoms): 342 s on 16 vCPUs (AMD EPYC).", "HSE06 single point with a search for lower states in our DFT code (285 atoms): 611 s on 32 vCPUs (AMD EPYC).", "HSE06 relaxation of a reaction's end in our DFT code (286 atoms): 562 s on 16 vCPUs (Intel Xeon).", "HSE06 relaxation of a reaction's end in our DFT code, 2 runs (284 to 286 atoms): 17 to 19 s each on one H100.", "HSE06 elastic band in our DFT code (286 atoms): 148 s on one H100.", "HSE06 single point with a search for lower states in our DFT code, 4 runs (284 to 286 atoms): 40 to 42 s each on one H100.", "HISS single point with a search for lower states in our DFT code, 4 runs (284 to 286 atoms): 55 to 81 s each on one H100.", "HISS single point with a search for lower states in our DFT code (285 atoms): 607 s on 32 vCPUs (AMD EPYC).", "RPBE single point with a search for lower states in our DFT code, 5 runs (284 to 286 atoms): 101 to 323 s each on 16 vCPUs (AMD EPYC, Intel Xeon).", "r²SCAN+rVV10 single point with a search for lower states in our DFT code, 5 runs (284 to 286 atoms): 136 to 627 s each on 16 vCPUs (AMD EPYC, Intel Xeon).", "r²SCAN displacements of hydrogen in our DFT code, 3 runs (286 atoms): 304 to 789 s each on 16 vCPUs (AMD EPYC)."]}